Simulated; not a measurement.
{"property": "how strain changes a point defect's energies", "host": "bcc W", "formula": "W", "defect": "Zr on a site of W", "symbol": "Zr_W", "method": "Plane-wave PAW DFT, in a supercell of 128 sites with 6×6×6 k-points, Methfessel–Paxton smearing of 0.2 eV and the defect's own symmetry, at 0 K and without vibrations, dispersion or spin–orbit coupling. It started on that site and was rattled and relaxed, and no other site was searched. PBEsol relaxed the atoms to 0.005 eV/Å without strain, and to 0.01 at each strain of the series. r²SCAN and RPBE each moved the atoms again, without strain. Each method has its own lattice and elastic constants, and its cutoff's middle is 390 eV in PBEsol, 450 eV in r²SCAN and 390 eV in RPBE. Each relaxed cell was searched for lower electronic states of that symmetry. A strained one starts from the unstrained structure and magnetic order, so another form may come lower under strain. Dipoles come from the stress less the perfect supercell's, averaged over the defect's own symmetry.", "known_error": "On about 4×4×4 k-points the main method (PBEsol, or RPBE in Fe, Co and Ni) missed 63 measured volumes of solutes and vacancies in elemental metals by just over 25% of their mean size on average, with every clear sign right, which narrowly fails a mark that was set beforehand. It was worst in iron and for both vacancies that were checked, whose contractions came out about twice the measured ones. No compound was checked. The series' departures from straight lines depend on the k-mesh, and are unsure.", "definitions": "Strain and stress are positive in tension. The conventional cell's a lies along x and its b in the plane of x and y, and tensors are listed as xx, yy, zz, yz, xz and xy. The elastic dipole is minus the formation energy's slope in the strain, with the atoms' chemical potentials fixed. The relaxation volume is that energy's slope in the pressure, where 1 Å³ is 6.24 meV/GPa. It's the crystal's change of volume at a fixed number of sites. An atom's listed neighbours are only its nearest, and may leave out bonds that are over about a tenth longer. Under biaxial strain the crystal is a film on the named plane with a free face, and under uniaxial stress a bar along the named direction with free sides, both by linear elasticity.", "notes": [], "host_crystal": {"space_group": "Im-3m", "a_b_c_Å": {"PBEsol": [3.154, 3.154, 3.154], "r²SCAN": [3.169, 3.169, 3.169], "RPBE": [3.197, 3.197, 3.197]}, "volume_per_atom_Å3": {"PBEsol": 15.69, "r²SCAN": 15.91, "RPBE": 16.34}, "bulk_modulus_GPa": {"PBEsol": 322, "r²SCAN": 319, "RPBE": 293}, "elastic_constants_in_PBEsol_GPa": {"C11": 549, "C12": 209, "C44": 149}}, "structure_in_PBEsol": {"point_group_within_0.04_Å": "m-3m", "in_words": "One Zr has 8 W at 2.77 Å, and lies on a site of W, which in the perfect crystal has 8 neighbours at a mean 2.73 Å.", "nearest_atoms_Å": ["Zr 0.00 0.00 0.00", "W 1.60 1.60 -1.60", "W -1.60 -1.60 1.60", "W -1.60 -1.60 -1.60", "W -1.60 1.60 -1.60", "W 1.60 1.60 1.60", "W 1.60 -1.60 -1.60", "W 1.60 -1.60 1.60", "W -1.60 1.60 1.60"]}, "Bader_charges_and_volumes_in_PBEsol": "Zr +1.10 e and 12.5 Å³", "elastic_dipole_eV": {"PBEsol": [7.8, 7.8, 7.8, 0.0, 0.0, 0.0], "r²SCAN": [8.4, 8.4, 8.4, 0.0, 0.0, 0.0], "RPBE": [7.9, 7.9, 7.9, 0.0, 0.0, 0.0]}, "relaxation_volume_Å3": {"PBEsol": 3.9, "r²SCAN": 4.2, "RPBE": 4.3}, "slopes_of_the_formation_energy": {"meV_per_%_of_biaxial_strain": {"(1 1 0)": {"PBEsol": -91, "r²SCAN": -100, "RPBE": -94}}, "meV_per_%_of_strain_under_uniaxial_stress": {"[1 0 0]": {"PBEsol": -35, "r²SCAN": -39, "RPBE": -36}}}, "agreement_of_the_methods": "Each of the defect's volumes and slopes has 3 methods. Of the 3 that aren't close to zero, they agree on every sign, and their range is a median 11% of the largest size.", "series_in_PBEsol": {"hydrostatic_pressure": {"volume_change_%": [-1.5, 0.0, 1.5], "pressure_GPa": [5.0, 0.0, -4.67], "defect": {"change_in_formation_energy_meV": [115, 0, -118], "mean_distance_from_Zr_to_its_8_nearest_W_Å": [2.754, 2.77, 2.786]}}, "biaxial_strain_on_(1 1 0)": {"strain_%": [-2.0, -1.0, 0.0, 1.0, 2.0], "stress_GPa": [-12.59, -5.97, 0.0, 5.35, 10.14], "volume_change_per_unit_strain": 1.17, "defect": {"change_in_formation_energy_meV": [172, 87, 0, -95, -194], "mean_distance_from_Zr_to_its_8_nearest_W_Å": [2.745, 2.757, 2.77, 2.783, 2.796]}}, "uniaxial_stress_along_[1 0 0]": {"strain_%": [-1.0, 0.0, 1.0], "stress_GPa": [-4.45, 0.0, 4.21], "volume_change_per_unit_strain": 0.45, "defect": {"change_in_formation_energy_meV": [34, 0, -35], "mean_distance_from_Zr_to_its_8_nearest_W_Å": [2.765, 2.77, 2.775]}}}, "run_times": ["PBEsol relaxation, in the DFT code (128 atoms): 74 s on 32 vCPUs (AMD EPYC).", "PBEsol relaxation and search for lower states of the perfect supercell, in the DFT code (128 atoms): 66 s on 32 vCPUs (AMD EPYC).", "PBEsol relaxation and search for lower states, in the DFT code (128 atoms): 351 s on 32 vCPUs (AMD EPYC).", "PBEsol relaxations and searches for lower states under strain of the perfect supercell, in the DFT code, 3 runs (128 atoms): 230 to 774 s each on 32 vCPUs (AMD EPYC).", "PBEsol relaxations and searches for lower states under strain, in the DFT code, 3 runs (128 atoms): 3,523 to 5,744 s each on 32 vCPUs (Intel Xeon).", "PBEsol relaxations and searches for lower states under strain, in the DFT code, in which at least one calculation stopped for want of memory (128 atoms): 4,901 s on 32 vCPUs (Intel Xeon).", "r²SCAN relaxation and search for lower states of the perfect supercell, in the DFT code (128 atoms): 96 s on 32 vCPUs (AMD EPYC).", "r²SCAN relaxation and search for lower states, in the DFT code (128 atoms): 781 s on 32 vCPUs (AMD EPYC).", "RPBE relaxation and search for lower states of the perfect supercell, in the DFT code (128 atoms): 68 s on 32 vCPUs (AMD EPYC).", "RPBE relaxation and search for lower states, in the DFT code (128 atoms): 743 s on 32 vCPUs (Intel Xeon)."]}